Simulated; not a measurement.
{"formula": "CuAmCl6", "space_group": "C2/m", "property": "relaxed structure and formation energy", "method": {"name": "r²SCAN+rVV10", "program": "dft", "known_error": "On compounds of Pa to Cm in our tests, with or without rVV10, it missed over 50 measured formation enthalpies by 0.07 to 0.08 eV per atom and 147 volumes by 2.2% on average."}, "notes": ["DFT took every step of the relaxation. No distortion of lower symmetry was looked for, except any that an order of spins or orbitals brings, so the crystal may be unstable against one.", "The values with spin–orbit coupling rest on a further run, with no atom moved and the spins started along c. All the others leave it out. With Pa to Cm we haven't tested the coupling's effect on the formation energy against measurement, and it can differ much between functionals and between programs.", "The hull is built from a list of measured and predicted phases of these elements, in the same method. Most of those were relaxed by a learned potential and then loosely by DFT, which in a few left the potential's cell as it was.", "In our tests the cohesive energies of 22 transition metals missed by 0.4 eV per atom on average, and a compound carries its elements' errors in proportion.", "In our tests the cohesive energies of Th to Cm missed by up to 1 eV per atom.", "The density takes Am's mass number as 243.", "A label such as Cl1 counts that element's sites, in the structure's order.", "Our list of phases has no other structure of this formula, so none was compared.", "Nearly all the compounds of Am from which the hull is built are copies of like elements' compounds, so a missing competing phase is likelier than usual.", "r²SCAN binds monovalent Cu in halides too weakly against divalent Cu and the metal, by 0.3 to 0.5 eV for each Cu atom in our tests against measurement. So it makes the real CuCl, CuBr and CuI unstable, and halides with less Cu too stable.", "A partly filled 5f shell has several states in r²SCAN, and a calculation can end in one that is up to 0.1 eV per atom above the lowest, with another gap and another ranking of the magnetic orders. In our tests against measurement, r²SCAN bound trivalent americium too weakly, by about 0.8 eV for each Am atom, and tetravalent by 0.4. So it can make americium divalent where it really isn't.", "The moments on americium are the spins alone, without the orbital moment. In trivalent americium, the usual kind, the orbital moment cancels the spin, so americium may really have no moment.", "Americium has no stable isotope, so this crystal is radioactive.", "r²SCAN+rVV10 can choose the wrong magnetic order, or give one to a crystal that really has none."], "values": {"formation_energy_eV_per_atom": -1.455, "energy_above_hull_meV_per_atom": 74, "cohesive_energy_eV_per_atom": 3.28, "band_gap_eV": 0.34, "gap_is_direct": false, "least_direct_gap_eV": 0.37, "density_g_per_cm3": 4.27, "volume_Å3_per_atom": 25.24, "magnetic_order": "ferrimagnetic", "kind_of_order_is_decided_in_this_method": true, "net_moment_μB_per_formula_unit": 4.0, "formation_energy_with_spin_orbit_eV_per_atom": -1.491, "band_gap_with_spin_orbit_eV": 0.42, "dimensions_of_bonding": 2, "is_polar": false, "nearest_neighbours_Å": {"Cu–Cl": 2.31, "Am–Cl": 2.53}, "neighbours": {"Cu": "6 Cl (4 at 2.31 and 2 at 2.67 Å) [CuCl₆ octahedron, uneven bonds]", "Am": "6 Cl (2 at 2.53 and 4 at 2.66 Å) [AmCl₆ octahedron, angles 76 to 104°]", "Cl1": "1 Am at 2.53 Å and 1 Cu at 2.67 Å", "Cl2": "1 Cu at 2.31 Å and 1 Am at 2.66 Å"}, "shortest_distances_of_other_pairs_Å": {"Cu–Am": 3.71}, "lowest_mixture_of_other_formulas": [{"formula": "AmCl3", "space_group": "P6_3/m", "share_of_atoms": 0.5, "formation_energy_eV_per_atom": -2.402}, {"formula": "CuCl2", "space_group": "C2/m", "share_of_atoms": 0.375, "formation_energy_eV_per_atom": -0.804, "structure_is_from": "the Materials Project"}, {"formula": "Cl2", "space_group": "Cmce", "share_of_atoms": 0.125, "formation_energy_eV_per_atom": -0.207, "structure_is_from": "the Materials Project"}], "energy_above_that_mixture_meV_per_atom": 74}, "structure": {"cell": {"a": 6.479, "b": 10.47, "c": 6.299, "beta": 109.09}, "sites": [["Cu", "2a", 0, 0, 0], ["Am", "2d", 0, 0.5, 0.5], ["Cl", "4i", 0.2605, 0, 0.7471], ["Cl", "8j", 0.2102, 0.1572, 0.2263]], "relaxed_in": "r²SCAN+rVV10", "before_relaxation": {"source": "a guess, made by putting other elements into another crystal's structure, with its cell estimated from like compounds, by learned potentials and a fit to DFT's volumes", "space_group": "C2/m", "cell": {"a": 6.26, "b": 11.788, "c": 6.28, "beta": 112.67}, "sites": [["Cu", "2a", 0, 0, 0], ["Am", "2d", 0, 0.5, 0.5], ["Cl", "4i", 0.2604, 0, 0.7387], ["Cl", "8j", 0.2395, 0.1508, 0.2343]]}}, "notes_on_the_results": {"notes": ["Through its 6 Cl, Cu shares edges with 2 Am, and corners with 2 Am. Through its 6 Cl, Am shares edges with 2 Cu, and corners with 2 Cu.", "The strongest bonds, judged by their lengths, form layers, and the shortest contact between those is Cl–Cl at 3.60 Å.", "The formation energy is relative to fcc Cu, double hcp Am (antiferromagnetic in r²SCAN+rVV10, unlike the real metal) and Cl₂ molecules.", "The band gap is indirect, from the zone-boundary point k = (0, 1, 0) to a point near k = (0.44, 0, −0.56). Both edges of the gap belong to the majority spin. The least direct gap within one spin lies at the zone-boundary point k = (0, 1, 0). r²SCAN puts the filled 5f levels of americium too high and the empty ones too low, so the real gap may be much wider than r²SCAN's, as it was by 1.5 to 2 eV in our tests of three dioxides. Here k is in the reciprocal axes of the conventional cell.", "Spin–orbit coupling changes the gap by at most a third, and on average narrows the direct gaps by under a third of the least one, so the bands are taken not to be inverted by it."]}, "run_times": {"relaxation_and_ground_state": ["r²SCAN+rVV10 single point, 5 runs (8 atoms, spin-polarised): from 58 s (96 k-points, light settings) to 2.0 min (48 k-points) on 4 vCPUs (Intel Xeon), summing to 6.6 min.", "r²SCAN+rVV10 single point, 15 runs (spin-polarised): from 24 s (16 atoms, 48 k-points, light settings) to 3.4 min (16 atoms, 80 k-points, light settings) on 16 vCPUs (Intel Xeon), summing to 16 min.", "r²SCAN+rVV10 relaxation, 4 runs (spin-polarised): from 45 s (8 atoms, 96 k-points, 2 steps) to 8.1 min (8 atoms, 192 k-points, 15 steps) on 16 vCPUs, summing to 11 min.", "r²SCAN+rVV10 single point with band energies, 2 runs (8 atoms, 192 k-points, spin-polarised): 48 s (bands at 186 k-points) and 71 s (bands at 21 k-points) on 16 vCPUs (Intel Xeon).", "r²SCAN+rVV10 single point with band energies (8 atoms, 4×4×4 k-mesh, bands at 15 k-points, spin-polarised): 2.1 min on 4 vCPUs (Intel Xeon).", "r²SCAN+rVV10+SOC single point with band energies, 2 runs (8 atoms, 4×4×4 k-mesh): 1.9 min (bands at 15 k-points) and 5.9 min (with a search for the band edges over many further k-points) on 16 vCPUs (Intel Xeon).", "Together these used 10 vCPU-hours."]}}